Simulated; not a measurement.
{"formula": "K2Fe2O(AsO4)2", "space_group": "Pnma", "property": "band gap", "method": {"name": "HSE06, without phonons or spin–orbit coupling", "program": "dft", "known_error": "In our tests on 44 magnetic insulators of 3d metals, HSE06 missed the measured gap, mostly an edge of absorption, by 0.7 eV on average, and was usually too wide."}, "notes": ["Excitations within a partly filled d shell can absorb light far below this gap.", "Coordinates of k are in the reciprocal axes of the conventional cell.", "The remaining notes are on the crystal's structure and ground state.", "A non-collinear magnetic order, of which none was calculated, may be lower.", "r²SCAN+U can choose the wrong magnetic order, or give one to a crystal that really has none."], "values": {"band_gap_eV": 2.93, "gap_type": "direct", "valence_top_at": "zone-boundary point k = (0.5, 0, 0)", "conduction_bottom_at": "zone-boundary point k = (0.5, 0, 0)", "least_direct_gap_eV": 2.93, "sizes_of_the_largest_moments_within_atomic_spheres_μB": {"Fe": 3.99, "O": 0.14}}, "structure": {"cell": {"a": 8.55, "b": 5.772, "c": 17.908}, "sites": [["K", "4c", 0.0436, 0.25, 0.2337], ["K", "4c", 0.0959, 0.25, 0.6315], ["Fe", "4a", 0, 0, 0], ["Fe", "4c", 0.2146, 0.25, 0.4326], ["As", "4c", 0.183, 0.25, 0.8518], ["As", "4c", 0.3244, 0.25, 0.0592], ["O", "4c", 0.0075, 0.25, 0.4754], ["O", "4c", 0.0448, 0.25, 0.9226], ["O", "4c", 0.0852, 0.25, 0.7728], ["O", "4c", 0.322, 0.25, 0.1518], ["O", "4c", 0.4391, 0.25, 0.4341], ["O", "8d", 0.1984, 0.5128, 0.3616], ["O", "8d", 0.2328, 0.0076, 0.0249]], "relaxed_in": "r²SCAN+U (U = 2.5 eV on Fe)", "starting_structure": "a calculated one from the Materials Project"}, "ground_state": {"method": "r²SCAN+U", "program": "dft", "energy_above_hull_meV_per_atom": 0, "band_gap_eV": 1.95, "magnetic_order": "antiferromagnetic"}, "notes_on_the_results": {"notes": ["The conduction bands are as low at Γ, to within 0.01 eV."]}, "run_times": {"this_property": ["HSE06 single point with band energies (60 atoms, 6 k-points, bands at 6 k-points, spin-polarised): 2.7 min on 32 vCPUs (Intel Xeon)."]}}